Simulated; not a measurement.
{"formula": "C18H15ClO4", "space_group": "P2_1", "property": "Bader charges", "method": {"name": "r²SCAN+rVV10, with Bader's analysis of the density", "program": "our DFT code", "known_error": "In our tests on over 100 crystals, our DFT code's and VASP's mean charges of an element differed by 0.01 e in the median, and by about 0.3 e at most, in perchlorates, where our DFT code's match a calculation with all the electrons."}, "notes": ["Sites are numbered by element in the order of the structure's list, and are given only where an element's atoms differ by 0.05 e or more.", "A Bader charge is not an oxidation state: in a salt it's usually smaller, and in an alloy it also counts how the atoms share the space.", "Our own script averages the atoms' charges, and gives any maximum of the density on a bond between two like atoms of a non-metal or metalloid to those atoms.", "The remaining notes are on the crystal's structure and ground state.", "In a crystal of molecules, the gap in r²SCAN+rVV10 was typically 35 to 45% narrower than by G₀W₀ in our tests."], "values": {"mean_charges_e": {"C": 0.21, "H": 0.08, "O": -1.18, "Cl": -0.24}, "charges_of_unlike_sites_e": {"C1": 0.39, "C2": 0.02, "C3": 1.67, "C4": -0.03, "C5": 0.04, "C6": -0.04, "C7": 0.47, "C8": 0.02, "C9": -0.01, "C10": -0.04, "C11": 0.45, "C12": -0.02, "C13": 1.01, "C14": -0.05, "C15": -0.02, "C16": 0.05, "C17": -0.04, "C18": -0.02, "H1": 0.08, "H2": 0.05, "H3": 0.1, "H4": 0.07, "H5": 0.11, "H6": 0.07, "H7": 0.07, "H8": 0.09, "H9": 0.05, "H10": 0.07, "H11": 0.09, "H12": 0.03, "H13": 0.09, "H14": 0.09, "H15": 0.05, "O1": -1.23, "O2": -1.15, "O3": -1.13, "O4": -1.2}, "mean_basin_volumes_Å3": {"C": 9.8, "H": 6.5, "O": 15.6, "Cl": 31.7}}, "structure": {"cell": {"a": 9.802, "b": 6.45, "c": 12.979, "beta": 109.27}, "sites": [["C", "2a", 0.0331, -0.0018, 0.1859], ["C", "2a", 0.0874, 0.1009, 0.6883], ["C", "2a", 0.1226, 0.4478, 0.9938], ["C", "2a", 0.1447, 0.9824, 0.7819], ["C", "2a", 0.1601, 0.1108, 0.613], ["C", "2a", 0.2712, 0.8683, 0.7977], ["C", "2a", 0.2796, 0.4134, 0.0628], ["C", "2a", 0.2867, 1, 0.6272], ["C", "2a", 0.3031, 0.4882, 0.3423], ["C", "2a", 0.3079, 0.7893, -0.0001], ["C", "2a", 0.313, 0.4968, 0.2385], ["C", "2a", 0.3395, 0.876, 0.7185], ["C", "2a", 0.3409, 0.7421, 0.8967], ["C", "2a", 0.3414, 0.6671, 0.4061], ["C", "2a", 0.3597, 0.6721, 0.1976], ["C", "2a", 0.3648, 0.6221, 0.0858], ["C", "2a", 0.3894, 0.8442, 0.3669], ["C", "2a", 0.3998, 0.8473, 0.262], ["H", "2a", -0.0131, 0.1842, 0.6733], ["H", "2a", 0.0189, 0.0256, 0.2644], ["H", "2a", 0.0759, 0.1352, 0.1583], ["H", "2a", 0.1047, 0.8667, 0.1902], ["H", "2a", 0.0881, 0.9783, 0.8409], ["H", "2a", 0.1936, 0.8226, 0.9845], ["H", "2a", 0.2658, 0.3498, 0.372], ["H", "2a", 0.3288, 0.2995, 0.0241], ["H", "2a", 0.3324, 0.6666, 0.4872], ["H", "2a", 0.3427, 0.0131, 0.5683], ["H", "2a", 0.3654, 0.9341, 0.031], ["H", "2a", 0.4197, 0.9807, 0.4181], ["H", "2a", 0.4373, 0.7867, 0.7317], ["H", "2a", 0.4379, 0.9837, 0.2311], ["H", "2a", 0.4766, 0.5893, 0.0914], ["O", "2a", 0.0253, 0.4781, 0.0299], ["O", "2a", 0.1094, 0.4499, 0.8885], ["O", "2a", 0.2834, 0.334, 0.1672], ["O", "2a", 0.4316, 0.612, 0.8965], ["Cl", "2a", 0.0897, 0.2625, 0.4976]], "relaxed_in": "r²SCAN+rVV10", "starting_structure": "a measured one from the Crystallography Open Database"}, "ground_state": {"method": "r²SCAN+rVV10", "program": "our DFT code", "energy_above_hull_meV_per_atom": 229, "magnetic_order": "none"}, "notes_on_the_results": {"notes": ["The basins leave out 5% of the cell, where the density is under 0.001 electrons per bohr³."]}, "run_times": {"this_property": ["Our DFT code, r²SCAN+rVV10 single point with Bader charges (76 atoms, 50 k-points): 72 s on 16 vCPUs (Intel Xeon)."]}}